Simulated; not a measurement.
{"formula": "CuPSe4", "space_group": "C2/c", "property": "Seebeck coefficient against doping and temperature", "of": {"carriers": "holes"}, "method": {"name": "Boltzmann equation at a constant relaxation time, on HSE06's bands with spin–orbit coupling, as our own script fitted them to its levels and r²SCAN's", "program": "The DFT code and BoltzTraP2 26.3.1", "known_error": "In our tests on 16 doped crystals with gaps under 1 eV in r²SCAN, it missed 66 measured coefficients by 20 μV/K in the median, and nine in ten by under 70."}, "notes": ["BoltzTraP2 interpolated the bands from 602 k-points that symmetry leaves distinct, and misses further points near the edges by about 3 meV.", "Each mass is that of one parabolic band with as many holes and the same conductivity or Seebeck coefficient. Those are of the holes alone, and count the undoped crystal's own among them.", "The values without an axis are for grains of all orientations side by side. In so low a symmetry the axes are the conductivity's principal ones, which are found anew at each doping and temperature.", "While one sign of carrier conducts, the coefficient depends on how the relaxation time changes with energy, and not on its length. The second set of values has scattering in proportion to the density of states, which in doped crystals missed measurements by more, nearly always falling short, and sometimes had the wrong sign.", "Doping only moves the Fermi level in the static crystal's bands, which is crude at 10²¹ per cm³. Phonon drag and polarons are left out, and whether the crystal can be so doped or so heated isn't calculated.", "The remaining notes are on the crystal's structure and ground state.", "r²SCAN+rVV10 puts Cu's and Ag's filled d levels too high, so such a compound's gap is typically 0.6 to 1.1 eV too narrow, and can close."], "caution": "Some of these results are doubtful; see the notes after them.", "structure": {"cell": {"a": 12.777, "b": 9, "c": 5.842, "beta": 105.59}, "sites": [["Cu", "4c", 0.25, 0.25, 0], ["P", "4e", 0, 0.7482, 0.25], ["Se", "8f", 0.0992, 0.3743, 0.0601], ["Se", "8f", 0.1354, 0.1288, 0.6717]], "relaxed_in": "r²SCAN+rVV10", "starting_structure": "a calculated one from the Alexandria database"}, "values": {"net_doping_per_cm3": [1e+18, 1e+19, 1e+20, 1e+21], "seebeck_coefficient_microvolt_per_K": {"300 K": [672, 474, 279, 111], "600 K": [760, 562, 364, 175], "900 K": [490, 601, 407, 212]}, "seebeck_coefficient_with_scattering_by_density_of_states_microvolt_per_K": {"300 K": [602, 404, 212, 52], "600 K": [704, 505, 309, 129], "900 K": [182, 557, 370, 184]}, "seebeck_coefficient_by_axis_microvolt_per_K": {"best conducting": {"300 K": [659, 461, 266, 99], "600 K": [744, 546, 348, 160], "900 K": [732, 591, 394, 201]}, "second": {"300 K": [674, 476, 281, 105], "600 K": [760, 562, 405, 207], "900 K": [208, 620, 432, 231]}, "third": {"300 K": [723, 525, 330, 153], "600 K": [802, 604, 364, 175], "900 K": [408, 602, 410, 216]}}, "conductivity_over_relaxation_time_1e18_per_ohm_m_s": {"300 K": [0.016, 0.16, 1.5, 12], "600 K": [0.011, 0.11, 1.0, 9.1], "900 K": [0.011, 0.081, 0.8, 7.3]}, "conductivity_over_relaxation_time_by_axis_1e18_per_ohm_m_s": {"best conducting": {"300 K": [0.03, 0.3, 2.9, 21], "600 K": [0.018, 0.18, 1.8, 15], "900 K": [0.014, 0.13, 1.3, 11]}, "second": {"300 K": [0.01, 0.1, 0.99, 7.9], "600 K": [0.0068, 0.068, 0.68, 6.6], "900 K": [0.01, 0.062, 0.61, 5.9]}, "third": {"300 K": [0.0067, 0.068, 0.68, 7.3], "600 K": [0.0068, 0.068, 0.67, 5.8], "900 K": [0.0074, 0.053, 0.52, 4.8]}}, "undoped_seebeck_coefficient_microvolt_per_K": {"600 K": -484, "900 K": -376}, "undoped_seebeck_coefficient_with_scattering_by_density_of_states_microvolt_per_K": {"600 K": -820, "900 K": -584}, "undoped_seebeck_coefficient_by_axis_microvolt_per_K": {"best conducting": {"600 K": -895, "900 K": -620}, "second": {"600 K": -644, "900 K": -468}, "third": {"600 K": 612, "900 K": 420}}, "undoped_conductivity_over_relaxation_time_1e18_per_ohm_m_s": {"600 K": 9.6e-05, "900 K": 0.0091}, "undoped_conductivity_over_relaxation_time_by_axis_1e18_per_ohm_m_s": {"best conducting": {"600 K": 0.00014, "900 K": 0.014}, "second": {"600 K": 8e-05, "900 K": 0.0075}, "third": {"600 K": 6.5e-05, "900 K": 0.0053}}, "undoped_carriers_of_each_sign_per_cm3": {"600 K": 2700000000000000.0, "900 K": 3e+17}, "fermi_level_below_the_valence_band_top_eV": {"300 K": [-0.14, -0.08, -0.02, 0.07], "600 K": [-0.35, -0.23, -0.11, 0.03], "900 K": [-0.57, -0.39, -0.21, -0.02]}, "conductivity_mass_in_electron_masses": {"300 K": [1.8, 1.8, 1.9, 2.3], "600 K": [2.7, 2.7, 2.7, 3.1], "900 K": [3.5, 3.5, 3.5, 3.8]}, "seebeck_mass_in_electron_masses": {"300 K": [4.0, 4.0, 4.0, 4.1], "600 K": [3.9, 3.9, 3.9, 3.8], "900 K": [3.7, 3.7, 3.7, 3.6]}, "highest_power_factor_over_relaxation_time_1e10_W_per_m_K2_s": {"300 K": 17, "600 K": 28, "900 K": 33}, "doping_at_that_power_factor_per_cm3": {"300 K": 5e+20, "600 K": 9e+20, "900 K": 1e+21}, "seebeck_coefficient_at_that_power_factor_microvolt_per_K": {"300 K": 158, "600 K": 181, "900 K": 212}, "gap_of_these_bands_eV": 1.24}, "ground_state": {"method": "r²SCAN+rVV10", "program": "dft", "energy_above_hull_meV_per_atom": 45, "magnetic_order": "none"}, "notes_on_the_results": {"notes": ["The bands are r²SCAN's, corrected by a fit to HSE06's own levels at 49 k-points. Near the edges the fit misses a point that is left out of it by about 15 meV, on average.", "The bands have a gap of 1.24 eV, against a gap of 0.73 eV in r²SCAN with spin–orbit coupling.", "Within 0.3 eV of their top, the valence bands have maxima at a point near k = (0.48, 0.02, −0.39) (2 valleys), at the zone-boundary point k = (1, 0, −0.5) (one valley, 0.04 eV lower), at a point near k = (0.33, 0, 0.32) (2 valleys, 0.14 eV lower) and at Γ (one valley, 0.15 eV lower). Here k is in the reciprocal axes of the conventional cell. Near the valence band's top the fit misses one of HSE06's own levels by 37 meV, so a valley there may be only the fit's, and the holes' masses and coefficients may be well off. Valleys with a barrier of under 15 meV between them count as one.", "The undoped crystal's own electrons and holes change the coefficient by 10 μV/K or more up to 10¹⁸ per cm³ at 900 K, and the second set's often at heavier doping and lower temperature too. Those values hang on the gap, and on giving electrons and holes the same relaxation time.", "The undoped values hang on the gap, and the coefficient above all on the assumption that electrons and holes have the same relaxation time. At 600 K they hold only for a perfect crystal, since a real one's defects can outnumber so few carriers. At 600 K the coefficient can be tens of μV/K off, since the sums count no state over 18 kT from the Fermi level. At 300 K the gap is too wide for the sums to give them.", "The highest power factor is sought among the dopings of 10¹⁷ to 10²¹ per cm³ that give the coefficient the carriers' own sign, and leave the Fermi level within 0.5 eV of the gap. At 900 K it is still rising at one of those limits.", "The remaining notes are on the crystal's structure and ground state.", "The crystal's relaxation began in space group P-1 with 12 atoms in the primitive cell, and ended within 0.03 Å of the higher symmetry of space group C2/c."]}, "run_times": {"this_property": ["r²SCAN single point (12 atoms, 36 k-points): 13 s on 4 vCPUs (AMD EPYC).", "r²SCAN single point (12 atoms, 140 k-points): 13 s on 16 vCPUs (AMD EPYC).", "r²SCAN single point with band energies, 3 runs (12 atoms, 72 k-points): from 10 s (bands at 15 k-points) to 19 s (bands at 197 k-points) on 16 vCPUs (AMD EPYC), summing to 43 s.", "r²SCAN+SOC single point with band energies, 11 runs (12 atoms, 60 k-points): from 25 s (bands at 71 k-points) to 1.7 min (bands at 88 k-points) on 16 vCPUs, summing to 10 min.", "Gaussian-process model of a hybrid's correction to the bands, 4 runs: 3 to 6 s each on 4 vCPUs (Intel Xeon), summing to 18 s.", "HSE06+SOC single point with band energies, 4 runs (12 atoms, 12 k-points, light settings): from 77 s to 2.2 min (both of those: bands at 9 k-points) on 32 vCPUs (Intel Xeon), summing to 7.5 min.", "BoltzTraP2, band interpolation and Boltzmann transport (12 atoms, 9 bands, 602 irreducible k-points): 6 s on 4 vCPUs (Intel Xeon).", "BoltzTraP2, band interpolation and search for valleys (12 atoms, 9 bands, 602 irreducible k-points): 4 s on 4 vCPUs (Intel Xeon).", "Together these used 7.0 vCPU-hours."]}}